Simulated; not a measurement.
{"compound": "Ti(C11H19O4)2(NEt2)2", "formula": "C30H58N2O8Ti", "g_per_mol": 622.7, "ligands_with_charges_guessed_from_their_bond_lengths": {"C11H19O4": "CC(C)(C)OC(=O)C=C([O-])OC(C)(C)C, bound by 2 O", "NEt2": "CC[N-]CC, bound by 1 N"}, "crystal": "The start is a measured structure (at 100 K, Baunemann et al., 2006, doi:10.1039/b601995a; COD 7007228). Some of its sites were disordered, and only one of each was kept. As it's used here, it's in P-1 and is made of molecules, with 4 C30H58N2O8Ti in a primitive cell.", "method": "Plane-wave PAW DFT in VASP 6.6.1, at 520 eV, without spin–orbit coupling. rev-vdW-DF2 relaxed the crystal, with its cell and in its starting symmetry unless a mode at Γ proved clearly unstable, and the free molecule. r²SCAN-D4, r²SCAN+rVV10 and, in all but the dearest crystals, PBE0-D4 are single points on those structures. The compound is taken to stay this crystal and to evaporate whole: melting, other crystal forms, the loss of a ligand and decomposition weren't calculated, so a value doesn't show that it can be sublimed. Each molecule is in a cube that keeps it over 9 Å from its images, with a dipole correction. The crystal's k-mesh is 2×1×1 for its energies, in a primitive cell of 13.2×15.9×17.0 Å, and repeats over at least 10.5 Å for its relaxation. PBE0's exact exchange is cut off at 7 Å in both phases. No larger or smaller molecule was tried in the vapour. Its vibrations weren't calculated, so it has no vapour pressure, and the crystal's stability is untested.", "known_errors": ["In a check against measurements, rev-vdW-DF2 met our marks for enthalpies and temperatures, but missed our mark for changes between like compounds. They're mostly halides, carbonyls, cyclopentadienyls and β-diketonates, with no amide or alkoxide. Some vibrations, single points and gases' shapes were redone after its first scores.", "On 69 measured crystals the enthalpy's mean error was 13% in rev-vdW-DF2, 13% in r²SCAN-D4, 19% in r²SCAN+rVV10 and 11% in PBE0-D4, with biases of +8%, +3%, +17% and +3%. Part of that is the measurements', as two of one compound differ by 13% on average, in the 39 that have several. In rev-vdW-DF2 the change between 92 like pairs was off by 14 kJ/mol (81% of its mean size), with the right sign in 40 of the 53 changes of 10 kJ/mol or more.", "On 29, the kelvins at which a measured pressure is reached were off by 8%, 12%, 8% and 12%, in that order of methods, and the pressures by a mean 1.0, 1.6, 1.0 and 1.7 powers of ten. For the 16 metal-organics, hypothetical packings included, log10 of the calculated pressure over the measured one averaged +1.2, +1.9, +0.1 and +2.4, and 9 M(acac)3's entropies of sublimation were 12 to 20% too high, which r²SCAN+rVV10's high enthalpies offset.", "Hypothetical packings were off by 24% in 25 enthalpies and 15% in 6 temperatures, in rev-vdW-DF2. The worst temperature, ZrBr4's, was off by -44%.", "A second DFT program, our DFT code, repeated 44 early crystals' static energies on the same structures. It differed by a mean 1.5% in r²SCAN+rVV10, but was always lower in rev-vdW-DF2: by 4 to 7% for compounds with carbon, and by up to 18% for halides.", "In small crystals, 680 eV (six tested) or finer grids (five) moved the static energies by 0.6% at most. Another 3 Å on the least vacuum and the mesh's least repeat (eleven) moved them by up to 0.3%, or 2% in SbI3. A larger cell for the vibrations moved six crystals' entropies by up to 1.6%, and their lowest optical modes by up to 7%, but in 39 whose first cell had forces of over 0.04 eV/Å it moved the entropy by up to 6%, and in 17 of those a low mode by 10 to 58%. ", "For a random 30 early molecules of over 35 atoms, a longer search of the gas's shapes, from another seed, gained at most 0.6 kJ/mol (0.3% of the static energy). "], "spin": {"net_unpaired_electrons": "0", "about": "No other spin of the crystal's own molecule was calculated."}, "sublimation": [{"change": "Ti(C11H19O4)2(NEt2)2, crystal → Ti(C11H19O4)2(NEt2)2, gas", "static_energy_kJ_per_mol": {"rev-vdW-DF2": 158.9, "r²SCAN-D4": 136.6, "r²SCAN+rVV10": 164.4, "PBE0-D4": 130.1, "range": "34.3 kJ/mol, 23% of their mean size"}, "enthalpy_at_298_K_kJ_per_mol_guessed_as_2RT_less": {"rev-vdW-DF2": 154.0, "r²SCAN-D4": 131.6, "r²SCAN+rVV10": 159.5, "PBE0-D4": 125.2, "range": "34.3 kJ/mol, 24% of their mean size"}}], "parts_of_the_first_static_energy_kJ_per_mol": {"parting_the_rigid_molecules_in_rev-vdW-DF2": 171.1, "their_relaxing_in_the_gas_in_rev-vdW-DF2": -12.1, "the_D4_term_of_r²SCAN-D4": 102.9, "the_D4_term_of_PBE0-D4": 158.0}, "in_rev-vdW-DF2": {"mean_bonds_Å": {"measured": {"Ti–O": 2.059, "Ti–N": 1.911}, "relaxed_crystal": {"Ti–O": 2.069, "Ti–N": 1.936}, "gas": {"Ti–O": 2.063, "Ti–N": 1.939}}, "crystal": {"density_g_per_cm3": 1.167, "short_contacts_between_molecules_Å": {"O···H": 2.31, "C···H": 2.66, "H···H": 2.16}, "space_group": "P-1", "hall_symbol": "-P 1", "cell_Å_and_degrees": [13.224, 15.927, 17.013, 83.998, 86.925, 84.464], "fractional_sites": "Ti 0.2159 0.2701 0.5003; Ti 0.2211 0.7581 0.0230; O 0.3970 0.1473 0.6861; O 0.5411 0.2482 0.4479; O 0.1700 0.3114 0.2529; O 0.2506 0.0436 0.3771; O 0.2799 0.2125 0.5995; O 0.3684 0.2778 0.4579; O 0.1847 0.3072 0.3866; O 0.2401 0.1491 0.4588; O 0.3818 0.6087 0.2082; O 0.3213 0.5006 0.9761; O 0.4905 0.8238 0.8862; O 0.1688 0.8696 0.7904; O 0.2926 0.7033 0.1208; O 0.2475 0.6345 0.9868; O 0.3682 0.7665 0.9692; O 0.1766 0.7923 0.9112; N 0.2106 0.3824 0.5354; N 0.0766 0.2481 0.5302; N 0.0826 0.7367 0.0556; N 0.2217 0.8713 0.0540; C 0.3730 0.1876 0.6147; C 0.4500 0.2438 0.4881; C 0.1907 0.2681 0.3239; C 0.2357 0.1264 0.3899; C 0.4577 0.1999 0.5639; C 0.2141 0.1811 0.3210; C 0.1603 0.5258 0.4657; C 0.2593 0.4475 0.6537; C 0.0068 0.1759 0.6567; C 0.9098 0.2588 0.4648; C 0.2485 0.1793 0.7765; C 0.2693 0.0451 0.7054; C 0.3906 0.0669 0.8090; C 0.6636 0.2716 0.3456; C 0.5163 0.3819 0.3619; C 0.4893 0.2412 0.3114; C 0.0559 0.4358 0.2891; C 0.1352 0.4222 0.1530; C 0.2469 0.4433 0.2628; C 0.1817 0.9759 0.5034; C 0.2788 0.8963 0.3999; C 0.3717 0.9867 0.4792; C 0.1271 0.4473 0.5168; C 0.2934 0.4121 0.5752; C 0.0331 0.2591 0.6096; C 0.0125 0.2082 0.4806; C 0.3224 0.1099 0.7441; C 0.5497 0.2871 0.3650; C 0.1517 0.4053 0.2417; C 0.2712 0.9763 0.4427; C 0.3403 0.6295 0.1369; C 0.3046 0.5711 0.0149; C 0.3925 0.8094 0.9049; C 0.2221 0.8334 0.8529; C 0.3535 0.5645 0.0871; C 0.3254 0.8455 0.8465; C 0.0441 0.6614 0.1886; C 0.9034 0.7232 0.0188; C 0.1577 0.0085 0.9783; C 0.2861 0.9388 0.1659; C 0.4301 0.6123 0.3385; C 0.4447 0.7401 0.2404; C 0.2713 0.6991 0.2949; C 0.1711 0.5077 0.8937; C 0.3349 0.5673 0.8391; C 0.3304 0.4108 0.8751; C 0.6678 0.8113 0.8827; C 0.5753 0.6831 0.9274; C 0.5734 0.8037 0.0148; C 0.0370 0.9086 0.7031; C 0.0592 0.7596 0.7693; C 0.9920 0.8828 0.8474; C 0.0500 0.7463 0.1379; C 0.0164 0.6909 0.0130; C 0.1346 0.9337 0.0390; C 0.3086 0.9047 0.0851; C 0.3802 0.6681 0.2700; C 0.2873 0.4989 0.8947; C 0.5764 0.7784 0.9305; C 0.0622 0.8533 0.7795; H 0.5320 0.1737 0.5834; H 0.2144 0.1545 0.2647; H 0.2079 0.5627 0.4979; H 0.0932 0.5680 0.4469; H 0.2042 0.5073 0.4125; H 0.2070 0.5057 0.6455; H 0.3260 0.4634 0.6834; H 0.2203 0.4001 0.6932; H 0.0733 0.1286 0.6577; H 0.9443 0.1488 0.6307; H 0.9828 0.1862 0.7181; H 0.8624 0.2658 0.5194; H 0.8668 0.2263 0.4253; H 0.9210 0.3227 0.4360; H 0.2911 0.2271 0.7993; H 0.2017 0.1507 0.8259; H 0.1982 0.2109 0.7310; H 0.2250 0.0756 0.6557; H 0.2183 0.0123 0.7488; H 0.3260 0.9970 0.6828; H 0.4467 0.0192 0.7853; H 0.3446 0.0346 0.8567; H 0.4317 0.1141 0.8341; H 0.7071 0.3032 0.3854; H 0.6812 0.2962 0.2840; H 0.6879 0.2031 0.3520; H 0.4352 0.3931 0.3789; H 0.5289 0.4120 0.3013; H 0.5611 0.4123 0.4020; H 0.5079 0.1721 0.3220; H 0.5109 0.2604 0.2492; H 0.4070 0.2552 0.3210; H 0.9902 0.4044 0.2733; H 0.0395 0.5046 0.2744; H 0.0654 0.4232 0.3530; H 0.2026 0.3975 0.1189; H 0.1223 0.4909 0.1361; H 0.0685 0.3918 0.1375; H 0.2626 0.4276 0.3256; H 0.2375 0.5127 0.2499; H 0.3131 0.4195 0.2268; H 0.1936 0.9192 0.5460; H 0.1100 0.9724 0.4740; H 0.1747 0.0324 0.5357; H 0.2072 0.8913 0.3712; H 0.2941 0.8400 0.4424; H 0.3403 0.8981 0.3536; H 0.4329 0.9913 0.4328; H 0.3925 0.9303 0.5205; H 0.3668 0.0434 0.5113; H 0.0872 0.4673 0.5719; H 0.0709 0.4180 0.4855; H 0.3317 0.4610 0.5362; H 0.3518 0.3587 0.5868; H 0.0887 0.2886 0.6413; H 0.9635 0.3042 0.6070; H 0.0535 0.2005 0.4234; H 0.9994 0.1431 0.5068; H 0.3983 0.5057 0.1064; H 0.3560 0.8791 0.7929; H 0.0249 0.6711 0.2510; H 0.1181 0.6233 0.1855; H 0.9860 0.6244 0.1682; H 0.8700 0.7117 0.0793; H 0.8607 0.6900 0.9797; H 0.8919 0.7917 0.0005; H 0.1898 0.9853 0.9225; H 0.2124 0.0480 0.9998; H 0.0874 0.0496 0.9654; H 0.2304 0.9950 0.1627; H 0.3562 0.9572 0.1890; H 0.2555 0.8900 0.2090; H 0.3841 0.5597 0.3595; H 0.4380 0.6505 0.3878; H 0.5062 0.5856 0.3195; H 0.5225 0.7145 0.2239; H 0.4503 0.7816 0.2873; H 0.4117 0.7781 0.1889; H 0.2349 0.7433 0.2487; H 0.2731 0.7315 0.3488; H 0.2251 0.6451 0.3090; H 0.1390 0.4623 0.9395; H 0.1480 0.4933 0.8355; H 0.1394 0.5721 0.9039; H 0.3066 0.6313 0.8535; H 0.3158 0.5604 0.7780; H 0.4184 0.5595 0.8424; H 0.4136 0.4031 0.8798; H 0.3122 0.4014 0.8144; H 0.2970 0.3616 0.9159; H 0.6667 0.7964 0.8211; H 0.7389 0.7815 0.9080; H 0.6662 0.8806 0.8829; H 0.5102 0.6579 0.9618; H 0.6451 0.6497 0.9520; H 0.5729 0.6689 0.8655; H 0.5596 0.8731 0.0142; H 0.6476 0.7840 0.0408; H 0.5140 0.7738 0.0524; H 0.0400 0.9761 0.7108; H 0.0913 0.8919 0.6547; H 0.9599 0.8993 0.6863; H 0.1088 0.7421 0.7183; H 0.0845 0.7194 0.8224; H 0.9810 0.7471 0.7588; H 0.9123 0.8815 0.8318; H 0.0048 0.8427 0.9031; H 0.0042 0.9486 0.8562; H 0.1046 0.7834 0.1627; H 0.9751 0.7842 0.1410; H 0.0248 0.6219 0.0335; H 0.0432 0.6960 0.9504; H 0.1043 0.9584 0.0950; H 0.0740 0.9005 0.0173; H 0.3383 0.9552 0.0425; H 0.3704 0.8532 0.0900"}, "gas": {"Ti(C11H19O4)2(NEt2)2": {"search": "The learned potential OrbMol-v2 relaxed 40 shaken starts, with any groups turned, and no other isomer tried. DFT relaxed the shape that it has in the crystal's start, and the potential's lowest. They ended within 0.3 kJ/mol.", "ligand_atoms_at_bonding_distance": "Ti has 2 N and 4 O", "dipole_D": 0.68, "structure_Å": "Ti -0.271 0.438 -0.647; O 1.080 -3.302 -2.141; O -1.307 -2.985 1.806; O -0.800 2.847 2.811; O 2.987 0.263 2.212; O 0.380 -1.192 -1.629; O -1.001 -1.002 0.719; O -0.719 1.741 0.818; O 1.502 0.189 0.480; N -1.981 0.473 -1.561; N 0.595 1.774 -1.756; C 0.450 -2.435 -1.311; C -0.806 -2.256 0.778; C -0.180 1.998 1.956; C 1.814 0.622 1.633; C -0.097 -3.022 -0.168; C 1.038 1.497 2.419; C -4.019 1.950 -1.423; C -2.965 -0.999 -3.336; C 1.755 1.720 -3.993; C 0.970 4.233 -1.436; C 0.960 -2.179 -4.344; C 3.008 -1.950 -2.846; C 2.410 -4.167 -3.860; C -2.463 -3.568 3.755; C -3.399 -1.768 2.278; C -1.299 -1.347 3.655; C -2.222 4.225 1.325; C -2.424 4.191 3.824; C -3.145 2.172 2.518; C 4.451 0.064 0.238; C 5.095 -0.697 2.541; C 3.358 -1.990 1.272; C -2.621 1.710 -2.003; C -2.745 -0.740 -1.841; C 0.442 1.820 -3.209; C 1.473 2.803 -1.203; C 1.865 -2.851 -3.311; C -2.125 -2.368 2.874; C -2.172 3.348 2.577; C 3.963 -0.609 1.521; H 0.013 -4.092 -0.017; H 1.400 1.802 3.397; H -4.753 1.218 -1.795; H -4.376 2.952 -1.709; H -4.004 1.889 -0.324; H -3.583 -0.220 -3.807; H -3.476 -1.964 -3.481; H -2.000 -1.038 -3.865; H 2.327 0.830 -3.689; H 2.395 2.603 -3.845; H 1.541 1.642 -5.071; H 0.945 4.497 -2.505; H 1.632 4.952 -0.930; H -0.046 4.354 -1.029; H 0.098 -2.827 -4.567; H 1.525 -2.027 -5.277; H 0.594 -1.209 -3.990; H 2.630 -1.017 -2.409; H 3.652 -1.702 -3.705; H 3.620 -2.472 -2.095; H 3.016 -4.680 -3.099; H 3.039 -3.974 -4.741; H 1.585 -4.832 -4.155; H -3.016 -4.326 3.181; H -3.084 -3.246 4.604; H -1.544 -4.029 4.147; H -3.178 -0.903 1.642; H -4.066 -1.447 3.095; H -3.930 -2.526 1.681; H -0.359 -1.806 4.000; H -1.866 -1.022 4.541; H -1.056 -0.468 3.048; H -1.434 4.992 1.370; H -3.196 4.736 1.279; H -2.090 3.633 0.412; H -2.334 3.575 4.730; H -3.437 4.620 3.788; H -1.697 5.014 3.888; H -2.948 1.532 1.649; H -4.177 2.552 2.450; H -3.061 1.565 3.433; H 5.282 -0.523 -0.187; H 4.825 1.076 0.460; H 3.651 0.135 -0.509; H 5.499 0.303 2.757; H 5.906 -1.327 2.146; H 4.733 -1.139 3.481; H 2.955 -2.402 2.211; H 4.145 -2.672 0.911; H 2.552 -1.957 0.531; H -2.689 1.737 -3.111; H -1.961 2.544 -1.716; H -3.728 -0.710 -1.327; H -2.208 -1.599 -1.411; H -0.219 0.989 -3.499; H -0.080 2.751 -3.514; H 1.568 2.636 -0.120; H 2.498 2.704 -1.616"}}}, "run_times": ["r²SCAN single point on a molecule, to choose its spin, in VASP (99 atoms): 118 s on 32 vCPUs (Intel Xeon).", "rev-vdW-DF2 relaxation of a crystal and its cell in VASP (396 atoms): 3,492 s on 32 vCPUs (AMD EPYC).", "single points on a crystal, up to r²SCAN+rVV10, in VASP (396 atoms): 1,765 s on 32 vCPUs (AMD EPYC).", "single points on a crystal, up to PBE0, in VASP (396 atoms): 11,427 s on 32 vCPUs (AMD EPYC).", "rev-vdW-DF2 single point on a molecule in its crystal's shape, in VASP, 2 runs (99 atoms): 237 to 256 s each on 32 vCPUs (AMD EPYC).", "a search of a molecule's shapes, with the learned potential OrbMol-v2 (99 atoms): 828 s on 8 vCPUs (Intel Xeon).", "rev-vdW-DF2 relaxation of a molecule in VASP, 2 runs (99 atoms): 1,202 to 1,692 s each on 32 vCPUs (AMD EPYC, Intel Xeon).", "single points on a molecule, up to r²SCAN+rVV10, in VASP (99 atoms): 660 s on 32 vCPUs (Intel Xeon).", "single points on a molecule, up to PBE0, in VASP (99 atoms): 1,344 s on 32 vCPUs (AMD EPYC)."]}